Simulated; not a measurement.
{"material": "Fd-3m MgAl₂O₄(100) on Fm-3m Pd(100)", "what": "A dielectric film's permittivity, and the inverse capacitance of its ideal interface, calculated in r²SCAN+rVV10", "check_against_measurements": "The interface capacitance from this method failed its check against measurements, so it is only an ideal, abrupt interface's and shouldn't be taken for a real device's. On six measured capacitors it did worse than guessing, being about 60 m²/F too low for two of amorphous Al₂O₃, for which sapphire stood in, and from 7 too low to 9 too high for the others. The permittivities were far better than guessing, but also missed the bars that were set beforehand: the static one through a few crystals with soft modes, and the electronic one narrowly.", "cell": {"method": "Both lattices are from r²SCAN+rVV10 in VASP, and the electrode is strained to fit the film. This is the pair's smallest fit, whose faces needn't be those that would grow. The learned potential PET-MAD, with D3's dispersion, relaxed 32 placings and chose the endings and how the two lie. r²SCAN+rVV10 in our DFT code then relaxed the stack to 0.01 eV/Å, within any symmetry that it nearly had, and with the electrode's last 3 Å held where that potential left it. The DFT runs have no spin. It wasn't searched for unstable modes, and nothing tests whether the two would react.", "film": {"bulk_lattice_lengths_A": [8.062, 8.062, 8.062], "atoms": 77, "thickness_between_outer_atoms_A": 22.6, "plane_at_the_interface_before_relaxing": "2 O and 1 Al"}, "electrode": {"bulk_lattice_lengths_A": [3.897, 3.897, 3.897], "atoms": 20, "thickness_between_outer_atoms_A": 7.4, "plane_at_the_interface_before_relaxing": "4 Pd", "strain_in_the_plane": "+3.4% and +3.4%"}, "shortest_distance_across": "2.03 Å, from the electrode's Pd to the film's O"}, "definitions": "The permittivity is along the film's normal. For a film of thickness t, 1/C per area is t/(ε ε₀) plus this one interface's inverse capacitance, and a capacitor's other interface adds its own. t counts from where the film would begin if all its atoms had the density of its middle, and each Å by which that plane is moved into the film adds 11.29/ε m²/F. A negative value only means that the film acts thinner than t. The added oxide thickness is the same quantity in Å of SiO₂. The electrode's imperfect screening is included. A small part of that, the Fermi level's rise within its bands, was worked out from its levels outside the program. Here t counts from 1.86 Å above the electrode's highest atom. Our DFT code's own output counts t from the input's dielectric_boundary, midway between the two sides, and lacks that small part, so it prints another value.", "with_relaxed_ions": {"method": "r²SCAN+rVV10, on 5×5 k-points with 0.15 eV of Gaussian smearing. A charged sheet over the film draws in 3×10¹² electrons per cm², and the values come from a straight line through the potential's change in the film. The ions relax in its field, at 0 K, with the film free along its normal and in shear but clamped in its plane. Constant forces cancel those that the first relaxation left.", "program": "Our DFT code (PAW, 500 eV)", "known_error": "The permittivity was a median of 4% from measurements at room temperature, on 39 crystals, but four of the five measured above 30 came out 18 to 110% too high. The inverse capacitance failed its check, and in trials on about 40 stacks a thicker film, a tighter relaxation or an electrode's finer k-mesh moved it by up to 0.8 m²/F, but for one that then fell into another structure.", "warnings": ["Some of these results are doubtful; see the notes after them."], "errors_from_the_lines_bend_and_any_leak_alone": {"permittivity": 0.1, "inverse_capacitance_m2_per_F": 0.3}, "static_permittivity": 7.96, "inverse_interface_capacitance_m2_per_F": -1.4, "added_oxide_thickness_A": -0.5, "notes_on_the_results": {"warnings": ["The gate stack's results may be inaccurate because the permittivity varies by 1.6% near the middle of the film. Use a thicker film of one material."]}}, "with_frozen_ions": {"method": "r²SCAN+rVV10, on 5×5 k-points with 0.15 eV of Gaussian smearing. A charged sheet over the film draws in 3×10¹² electrons per cm², and the values come from a straight line through the potential's change in the film. The ions are frozen.", "program": "Our DFT code (PAW, 500 eV)", "known_error": "The permittivity was 5% too high on average, against 36 measured crystals. This inverse capacitance wasn't compared with measurements. A k-mesh twice as fine moved it by up to 0.3 m²/F on ten electrodes. VASP repeated it within 0.5 on five of the six stacks that had a value in both codes.", "errors_from_the_lines_bend_and_any_leak_alone": {"permittivity": 0.005, "inverse_capacitance_m2_per_F": 0.08}, "electronic_permittivity": 2.94, "inverse_interface_capacitance_m2_per_F": 1.6, "added_oxide_thickness_A": 0.5}, "bulk_crystal": {"method": "The dielectric response of the film's bulk crystal in r²SCAN+rVV10, along the film's normal, at 0 K and in a fixed cell", "program": "our DFT code", "known_error": "Against measurements, the electronic value was 5% too high on average (41 crystals). The static one was a median of 5% off (43), but up to 60% too high where a mode is soft, and over three times too high in rutile.", "pressure_at_this_lattice_GPa": 0.7, "static_permittivity": 7.88, "electronic_permittivity": 2.94}, "structure": {"about": "As relaxed above. The first 77 atoms are the film's.", "cell_in_the_plane_A": [[5.7, 0.0], [0.0, 5.7]], "symbols": "O Al O Mg O O Al Al O O Mg O O Al Al O O Mg O O Al Al O O Mg O O Al Al O O Mg O O Al Al O O Mg O O Al Al O O Mg O O Al Al O O Mg O O Al Al O O Mg O O Al Al O O Mg O O Al Al O O Mg O Al O Pd Pd Pd Pd Pd Pd Pd Pd Pd Pd Pd Pd Pd Pd Pd Pd Pd Pd Pd Pd", "positions_A": "4.12 0.55 37.86; 2.80 1.30 37.24; 1.23 1.93 37.30; 5.59 0.43 36.70; 2.75 4.14 35.62; 2.93 1.70 35.49; 1.32 2.94 35.58; 4.18 3.07 35.24; 5.55 1.76 35.24; 5.62 4.30 35.49; 2.85 5.72 34.46; 4.40 3.10 33.44; 1.22 3.03 33.57; 0.01 4.47 33.43; 5.67 1.60 33.40; 1.27 5.87 33.32; 4.41 5.86 33.29; 2.77 3.01 32.39; -0.01 1.44 31.51; 0.01 4.61 31.50; 4.26 0.16 31.39; 1.41 0.17 31.39; 2.83 4.59 31.28; 2.83 1.44 31.28; -0.03 3.03 30.39; 1.56 0.17 29.48; 4.11 0.17 29.49; 2.83 1.59 29.37; 2.83 4.44 29.37; 4.10 3.02 29.26; 1.56 3.02 29.26; 5.68 0.17 28.36; 2.83 4.29 27.46; 2.83 1.75 27.46; 1.41 3.02 27.35; 4.26 3.02 27.35; -0.02 1.75 27.24; 5.68 4.29 27.24; 2.83 0.17 26.34; 4.41 3.02 25.44; 1.25 3.02 25.44; -0.02 4.44 25.33; -0.02 1.59 25.33; 1.25 0.17 25.22; 4.41 0.17 25.22; 2.83 3.02 24.32; 5.68 1.44 23.42; 5.68 4.60 23.42; 4.25 0.17 23.32; 1.41 0.17 23.31; 2.83 4.60 23.20; 2.83 1.44 23.20; 5.68 3.01 22.30; 1.56 0.17 21.40; 4.10 0.17 21.41; 2.84 1.59 21.29; 2.83 4.46 21.29; 4.10 3.04 21.18; 1.56 3.03 21.18; 5.68 5.82 20.29; 2.83 4.31 19.35; 2.84 1.74 19.39; 1.41 3.01 19.29; 4.24 3.05 19.27; 5.63 1.74 19.24; -0.01 4.26 19.14; 2.91 0.20 18.17; 4.41 2.97 17.25; 1.26 2.90 17.45; 0.04 4.37 17.18; 5.62 1.51 17.43; 1.25 0.25 17.09; 4.54 5.78 17.15; 2.69 3.01 16.09; 1.02 4.19 15.40; 1.52 5.87 15.24; 2.81 1.31 15.23; 3.32 4.29 6.00; 4.74 2.86 7.82; 3.31 4.29 9.63; 4.74 2.85 11.43; 3.30 4.30 13.28; 0.47 4.29 6.00; 1.89 2.86 7.82; 0.48 4.28 9.62; 1.88 2.86 11.47; 0.36 4.23 13.38; 3.32 1.44 6.00; 4.74 0.01 7.82; 3.31 1.43 9.63; 4.76 5.69 11.45; 3.44 1.49 13.31; 0.47 1.44 6.00; 1.89 0.01 7.82; 0.47 1.43 9.64; 1.88 0.01 11.48; 0.45 1.38 13.34"}, "run_times": ["structure search with the learned potential PET-MAD and D3 (97 atoms): 202 s on 16 vCPUs (AMD EPYC).", "r²SCAN+rVV10 relaxation of the stack in our DFT code (97 atoms): 443 s on 16 vCPUs (AMD EPYC).", "r²SCAN+rVV10 gating of the stack with frozen ions in our DFT code (97 atoms): 527 s on 16 vCPUs (AMD EPYC).", "r²SCAN+rVV10 gating of the stack with relaxed ions in our DFT code (97 atoms): 1,216 s on 32 vCPUs (AMD EPYC).", "r²SCAN+rVV10 dielectric response of the bulk crystal in our DFT code (14 atoms): 46 s on 16 vCPUs (AMD EPYC)."]}